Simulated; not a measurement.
{"material": "amorphous SiO₂/largely crystalline HfO₂ with an oxide layer of 75% Na and 25% Ga", "family": "dipole layers between amorphous silica and largely crystalline hafnia", "design": {"dopant": "Ga", "codopant": "Na", "share": 75}, "added_cations_1e14_per_cm2": {"Ga": 1.81, "Na": 5.44}, "method": "Learned potentials made this structure. NEP89 quenched the two films, and PET-MAD relaxed them, and then, with every mass set to 25 u, melted the middle of the stack at 5000 K, held it at 3200 K for 4.5 ps, cooled it to 1400 K in 9 ps and then to 100 K, and relaxed it. r²SCAN at 500 eV (PAW, Γ point, dipole correction) then relaxed it for up to 12 steps, towards 0.12 eV/Å. Atoms tagged 0 stayed where the potentials put them, and those tagged 2 moved as one body. The undoped stacks' and crystalline oxides' values were calculated beforehand in the DFT code, with the same PAW files. A threshold shift is the vacuum step of a blank, which is the same stack with a layer of HfO₂, less this stack's.", "check_against_measurements": "This method missed its check: for six elements, differences between mean shifts were 0.32 V off, where 0.25 was allowed and predicting no change gives 0.44. That supports a large change's direction, and not its size. The other quantities are unchecked. No measured shift was compared for Ga. No measured shift was compared for Na.", "limits": "There is no silicon channel, gate metal or fixed charge, and the layer was put at the interface by hand. The potentials have no explicit long-range electrostatics. PET-MAD's energies favour large dipoles more than r²SCAN's do, so it probably exaggerates differences between layers. The slab's free faces can set its gap. The melt's height is fixed by an assumed volume for each oxide, which the added thickness mostly repeats.", "note": "This is one small glass. Its step scatters from glass to glass by 0.6 to 1.2 V, depending on the layer, so only the mean of many is a prediction. A state's shares are as the DFT code divides it among the atoms, and another division would give other shares.", "zero_of_the_shifts": "The blank only adds HfO₂ to HfO₂, which should shift nothing, yet its vacuum step lies 0.26 ± 0.05 V from that of the stack with no layer, for an unknown cause. So the zero of these shifts is unsure by about that much, and those from the blank were mostly more negative than the measured ones.", "threshold_shift_of_all_cells_V": {"mean": -1.174, "standard_error": 0.081, "cells": 125, "mean_from_the_stack_with_no_layer": -0.91}, "r2SCAN": {"vacuum_step_hafnia_less_silica_eV": -0.525, "slab_gap_eV": 3.905, "highest_filled_state_shares": {"Si": 0.0, "O": 0.94, "Hf": 0.05, "Ga": 0.0, "Na": 0.0}, "lowest_empty_state_shares": {"Si": 0.03, "O": 0.5, "Hf": 0.39, "Ga": 0.06, "Na": 0.02}, "threshold_shift_V": -0.955, "largest_force_left_eV_per_angstrom": 0.111, "dopants": {"Ga": {"effective_coordination_number": 3.98, "oxygen_bond_angstrom": 1.838, "share_of_its_oxygens_on_Si": 0.75, "share_of_its_oxygens_on_Hf": 0.38}, "Na": {"effective_coordination_number": 4.8, "oxygen_bond_angstrom": 2.418, "share_of_its_oxygens_on_Si": 0.55, "share_of_its_oxygens_on_Hf": 0.62}}, "Si_O_Si_bridges": 38, "oxygens_on_one_Si": 20, "O_O_bonds": 0}, "structure_from_the_learned_potentials": {"cell_angstrom": [10.5, 10.5, 28.0], "elements": "Si O Si O O O O O O Si O O Si O O O Si O O O Si O O O Si O O O O O Si O Si Si Si Si Si Si O O O O O Si Si O O O Si O O Si O Si Si O O Si O Si O O O O Si O O O O O Si O O Hf O O O O O O O O Hf Hf O Hf O O Hf O O O O O O O O O Hf Hf Hf Hf Hf Hf Hf O Hf O O O O O Hf Hf Hf Hf O O O Hf O O O Hf O O O Hf O O O O O Hf Hf O O O O Hf O Hf O O O O Ga Na O Ga Na Na Na Na O Na O O", "tags": "00101001100001000111111100000101000011100011011011010110011001000110111021122122111211212121211222121211122111121121221122221122221212211212122111111111111111", "positions_angstrom": [[4.132, 8.754, 5.774], [2.688, 8.373, 5.072], [9.172, 8.757, 13.687], [7.721, 10.191, 6.135], [7.545, 5.759, 12.065], [3.812, 10.216, 6.382], [1.936, 1.716, 5.892], [4.32, 2.795, 10.112], [3.156, 0.509, 10.544], [5.612, 3.394, 6.486], [0.353, 2.418, 7.982], [10.269, 0.332, 6.488], [8.254, 7.881, 8.309], [9.393, 2.786, 10.162], [8.756, 3.938, 7.744], [3.432, 5.638, 8.192], [9.342, 2.672, 8.575], [10.469, 9.782, 13.6], [0.561, 2.836, 12.815], [6.774, 3.286, 10.52], [5.889, 5.662, 16.567], [5.248, 5.356, 10.057], [8.657, 3.828, 13.318], [1.585, 6.544, 10.094], [0.407, 1.832, 6.444], [3.043, 1.366, 8.161], [9.001, 9.326, 8.292], [4.945, 4.82, 6.062], [0.233, 7.231, 5.393], [5.098, 4.352, 12.818], [9.237, 6.753, 5.832], [3.844, 7.629, 9.545], [8.638, 3.799, 6.117], [2.546, 6.866, 8.817], [3.883, 5.871, 6.637], [1.753, 7.31, 5.919], [2.003, 7.142, 11.617], [0.2, 4.412, 16.592], [0.513, 0.431, 10.908], [9.83, 2.774, 5.616], [2.514, 5.866, 5.742], [5.71, 3.415, 8.09], [1.59, 0.705, 15.443], [1.469, 10.207, 14.168], [7.04, 8.724, 5.916], [1.52, 3.474, 16.969], [1.978, 8.752, 11.349], [8.46, 1.379, 8.097], [5.512, 3.782, 9.655], [8.281, 10.324, 17.094], [4.424, 7.41, 6.662], [7.557, 7.193, 11.381], [5.634, 8.903, 5.112], [4.709, 6.788, 10.657], [9.931, 3.103, 13.929], [9.16, 6.843, 7.455], [8.917, 5.226, 5.404], [3.053, 1.89, 9.681], [8.121, 7.407, 9.834], [3.354, 1.25, 6.593], [6.888, 8.104, 7.437], [1.122, 6.775, 12.869], [7.098, 3.296, 5.82], [4.581, 2.198, 6.081], [8.854, 0.055, 7.247], [2.233, 0.415, 12.905], [10.426, 4.229, 15.025], [1.863, 7.658, 7.539], [5.979, 7.65, 11.213], [8.563, 8.241, 12.201], [1.948, 10.343, 11.392], [8.114, 7.74, 5.169], [9.14, 1.55, 22.874], [7.895, 0.812, 15.286], [6.571, 2.132, 13.883], [6.331, 1.548, 22.924], [9.141, 5.052, 22.872], [7.957, 9.641, 14.245], [1.401, 3.299, 21.112], [3.896, 8.548, 22.875], [6.824, 8.687, 19.116], [1.886, 2.817, 10.271], [1.174, 7.155, 15.008], [10.435, 10.297, 22.501], [5.105, 4.305, 15.997], [4.316, 2.631, 18.838], [3.891, 1.555, 22.87], [1.907, 7.88, 16.814], [7.769, 1.55, 21.401], [2.429, 1.953, 19.311], [3.932, 6.798, 20.915], [7.437, 5.338, 16.756], [9.147, 8.551, 22.874], [5.464, 6.527, 15.195], [7.145, 2.424, 16.53], [3.888, 5.052, 22.876], [6.33, 5.048, 22.925], [3.926, 3.306, 20.915], [6.926, 3.788, 12.398], [5.185, 6.799, 22.501], [1.228, 7.16, 18.468], [2.52, 5.05, 21.399], [5.37, 2.29, 15.51], [4.882, 7.807, 19.088], [7.638, 3.51, 18.279], [6.651, 3.299, 21.111], [10.438, 6.799, 22.496], [2.225, 8.818, 14.476], [5.875, 0.313, 15.911], [7.996, 1.505, 19.199], [0.234, 1.237, 18.466], [9.177, 3.298, 20.917], [4.18, 5.125, 14.369], [0.812, 3.134, 19.033], [7.768, 5.05, 21.4], [6.303, 10.371, 17.932], [9.18, 10.298, 20.917], [1.082, 5.05, 22.922], [2.44, 5.672, 14.948], [9.432, 10.424, 18.785], [1.081, 1.548, 22.928], [6.338, 8.551, 22.926], [6.655, 10.298, 21.109], [5.181, 3.3, 22.499], [5.694, 3.892, 18.422], [9.512, 1.785, 14.75], [6.656, 6.8, 21.114], [5.188, 10.298, 22.499], [1.404, 10.3, 21.112], [3.931, 10.296, 20.918], [2.774, 8.226, 19.298], [9.181, 6.801, 20.914], [9.722, 3.749, 17.722], [2.524, 8.55, 21.401], [2.517, 1.55, 21.402], [4.688, 9.219, 17.737], [7.919, 5.043, 19.407], [1.407, 6.801, 21.107], [5.134, 6.41, 17.806], [10.431, 3.298, 22.501], [5.402, 1.127, 19.1], [7.773, 8.55, 21.402], [1.088, 8.548, 22.924], [10.283, 8.537, 18.7], [1.69, 5.037, 19.223], [9.644, 7.552, 14.646], [0.361, 2.296, 11.082], [8.34, 5.758, 14.628], [3.847, 1.92, 16.958], [2.405, 2.285, 15.831], [9.106, 9.912, 10.582], [3.11, 2.706, 12.387], [2.485, 10.184, 17.855], [4.34, 8.618, 15.551], [3.585, 6.605, 11.878], [8.403, 6.91, 18.343], [0.276, 5.997, 16.847], [3.539, 2.986, 14.541]]}, "structure_after_r2SCAN": {"cell_angstrom": [10.5, 10.5, 28.0], "elements": "Si O Si O O O O O O Si O O Si O O O Si O O O Si O O O Si O O O O O Si O Si Si Si Si Si Si O O O O O Si Si O O O Si O O Si O Si Si O O Si O Si O O O O Si O O O O O Si O O Hf O O O O O O O O Hf Hf O Hf O O Hf O O O O O O O O O Hf Hf Hf Hf Hf Hf Hf O Hf O O O O O Hf Hf Hf Hf O O O Hf O O O Hf O O O Hf O O O O O Hf Hf O O O O Hf O Hf O O O O Ga Na O Ga Na Na Na Na O Na O O", "tags": "00101001100001000111111100000101000011100011011011010110011001000110111021122122111211212121211222121211122111121121221122221122221212211212122111111111111111", "positions_angstrom": [[4.132, 8.754, 5.774], [2.688, 8.373, 5.072], [9.087, 8.855, 13.665], [7.721, 10.191, 6.135], [7.518, 5.778, 12.085], [3.812, 10.216, 6.382], [1.936, 1.716, 5.892], [4.355, 2.751, 10.111], [3.2, 0.462, 10.508], [5.612, 3.394, 6.486], [0.353, 2.418, 7.982], [10.269, 0.332, 6.488], [8.254, 7.881, 8.309], [9.422, 2.82, 10.154], [8.756, 3.938, 7.744], [3.432, 5.638, 8.192], [9.342, 2.672, 8.575], [10.38, 9.877, 13.486], [0.6, 2.792, 12.828], [6.792, 3.308, 10.483], [5.79, 5.848, 16.383], [5.207, 5.345, 10.055], [8.672, 3.729, 13.103], [1.564, 6.527, 10.067], [0.407, 1.832, 6.444], [3.043, 1.366, 8.161], [9.001, 9.326, 8.292], [4.945, 4.82, 6.062], [0.233, 7.231, 5.393], [5.04, 4.382, 12.723], [9.237, 6.753, 5.832], [3.828, 7.621, 9.559], [8.638, 3.799, 6.117], [2.546, 6.866, 8.817], [3.883, 5.871, 6.637], [1.753, 7.31, 5.919], [1.935, 7.141, 11.589], [0.068, 4.494, 16.486], [0.554, 0.446, 10.822], [9.83, 2.774, 5.616], [2.514, 5.866, 5.742], [5.71, 3.415, 8.09], [1.538, 0.764, 15.354], [1.386, 10.255, 14.09], [7.04, 8.724, 5.916], [1.372, 3.536, 16.843], [1.931, 8.743, 11.287], [8.46, 1.379, 8.097], [5.505, 3.778, 9.648], [8.163, 10.426, 17.014], [4.424, 7.41, 6.662], [7.511, 7.206, 11.392], [5.634, 8.903, 5.112], [4.668, 6.766, 10.675], [9.906, 3.098, 13.865], [9.16, 6.843, 7.455], [8.917, 5.226, 5.404], [3.077, 1.863, 9.684], [8.104, 7.419, 9.841], [3.354, 1.25, 6.593], [6.888, 8.104, 7.437], [1.003, 6.784, 12.799], [7.098, 3.296, 5.82], [4.581, 2.198, 6.081], [8.854, 0.055, 7.247], [2.222, 0.414, 12.846], [10.262, 4.323, 14.921], [1.863, 7.658, 7.539], [5.93, 7.634, 11.221], [8.49, 8.268, 12.204], [1.963, 10.338, 11.34], [8.114, 7.74, 5.169], [8.982, 1.646, 22.749], [7.792, 0.923, 15.226], [6.485, 2.179, 13.817], [6.173, 1.643, 22.799], [8.983, 5.148, 22.747], [7.87, 9.744, 14.194], [1.243, 3.395, 20.988], [3.738, 8.644, 22.75], [6.766, 8.789, 19.041], [1.924, 2.795, 10.288], [1.078, 7.177, 14.955], [10.277, 10.393, 22.376], [5.037, 4.469, 15.833], [4.162, 2.781, 18.737], [3.733, 1.651, 22.745], [1.908, 7.881, 16.714], [7.61, 1.645, 21.276], [2.286, 2.042, 19.185], [3.774, 6.894, 20.79], [7.338, 5.541, 16.575], [8.989, 8.646, 22.75], [5.284, 6.7, 15.035], [7.114, 2.621, 16.384], [3.73, 5.148, 22.751], [6.172, 5.144, 22.801], [3.768, 3.402, 20.79], [6.872, 3.782, 12.359], [5.027, 6.895, 22.376], [1.157, 7.23, 18.359], [2.362, 5.146, 21.274], [5.287, 2.445, 15.455], [4.8, 7.903, 18.996], [7.508, 3.602, 18.185], [6.493, 3.395, 20.987], [10.28, 6.895, 22.372], [2.095, 8.846, 14.394], [5.785, 0.493, 15.926], [7.796, 1.552, 19.069], [0.068, 1.34, 18.394], [9.019, 3.394, 20.793], [4.066, 5.246, 14.206], [0.673, 3.222, 18.923], [7.61, 5.145, 21.276], [6.218, 10.529, 17.932], [9.022, 10.393, 20.792], [0.923, 5.146, 22.798], [2.309, 5.672, 14.841], [9.32, 10.477, 18.686], [0.923, 1.644, 22.803], [6.179, 8.646, 22.802], [6.496, 10.394, 20.984], [5.022, 3.395, 22.374], [5.57, 3.979, 18.246], [9.475, 1.83, 14.751], [6.498, 6.896, 20.99], [5.03, 10.393, 22.374], [1.246, 10.395, 20.988], [3.773, 10.392, 20.793], [2.662, 8.319, 19.187], [9.023, 6.896, 20.79], [9.591, 3.865, 17.631], [2.365, 8.646, 21.276], [2.359, 1.646, 21.277], [4.61, 9.358, 17.718], [7.747, 5.166, 19.275], [1.249, 6.897, 20.982], [5.048, 6.555, 17.663], [10.273, 3.394, 22.376], [5.222, 1.283, 19.044], [7.614, 8.645, 21.277], [0.929, 8.644, 22.799], [10.221, 8.638, 18.553], [1.61, 5.119, 19.104], [9.57, 7.665, 14.631], [0.373, 2.294, 11.075], [8.361, 5.777, 14.45], [3.731, 2.067, 16.853], [2.308, 2.386, 15.704], [9.382, 9.604, 10.582], [3.16, 2.733, 12.326], [2.392, 10.319, 17.849], [4.168, 8.741, 15.554], [3.523, 6.598, 11.895], [8.3, 7.005, 18.171], [0.165, 6.078, 16.743], [3.461, 3.097, 14.446]]}, "run_times": ["melt and quench of 2 cells with the learned potential PET-MAD, 64 runs (158 atoms): 2,685 to 6,241 s each on 4 vCPUs (AMD EPYC, Intel Xeon).", "r²SCAN relaxation, 125 runs (158 atoms): 138 to 780 s each on 16 vCPUs (AMD EPYC, Intel Xeon).", "HSE06 single point, 4 runs (158 atoms): 514 to 1,085 s each on 16 vCPUs (AMD EPYC, Intel Xeon)."]}